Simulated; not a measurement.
{"material": "amorphous SiO₂/largely crystalline HfO₂ with an oxide layer of 75% La and 25% Nb", "family": "dipole layers between amorphous silica and largely crystalline hafnia", "design": {"dopant": "Nb", "codopant": "La", "share": 75}, "added_cations_1e14_per_cm2": {"La": 5.44, "Nb": 1.81}, "method": "Learned potentials made this structure. NEP89 quenched the two films, and PET-MAD relaxed them, and then, with every mass set to 25 u, melted the middle of the stack at 5000 K, held it at 3200 K for 4.5 ps, cooled it to 1400 K in 9 ps and then to 100 K, and relaxed it. r²SCAN at 500 eV (PAW, Γ point, dipole correction) then relaxed it for up to 12 steps, towards 0.12 eV/Å. Atoms tagged 0 stayed where the potentials put them, and those tagged 2 moved as one body. The undoped stacks' and crystalline oxides' values were calculated beforehand in the DFT code, with the same PAW files. A threshold shift is the vacuum step of a blank, which is the same stack with a layer of HfO₂, less this stack's.", "check_against_measurements": "This method missed its check: for six elements, differences between mean shifts were 0.32 V off, where 0.25 was allowed and predicting no change gives 0.44. That supports a large change's direction, and not its size. The other quantities are unchecked. No measured shift was compared for Nb.", "limits": "There is no silicon channel, gate metal or fixed charge, and the layer was put at the interface by hand. The potentials have no explicit long-range electrostatics. PET-MAD's energies favour large dipoles more than r²SCAN's do, so it probably exaggerates differences between layers. The slab's free faces can set its gap. The melt's height is fixed by an assumed volume for each oxide, which the added thickness mostly repeats.", "note": "This is one small glass. Its step scatters from glass to glass by 0.6 to 1.2 V, depending on the layer, so only the mean of many is a prediction. A state's shares are as the DFT code divides it among the atoms, and another division would give other shares.", "zero_of_the_shifts": "The blank only adds HfO₂ to HfO₂, which should shift nothing, yet its vacuum step lies 0.26 ± 0.05 V from that of the stack with no layer, for an unknown cause. So the zero of these shifts is unsure by about that much, and those from the blank were mostly more negative than the measured ones.", "threshold_shift_of_all_cells_V": {"mean": -0.548, "standard_error": 0.065, "cells": 128, "mean_from_the_stack_with_no_layer": -0.283}, "r2SCAN": {"vacuum_step_hafnia_less_silica_eV": -0.315, "slab_gap_eV": 3.646, "highest_filled_state_shares": {"Si": 0.0, "O": 0.95, "Hf": 0.04, "La": 0.0, "Nb": 0.0}, "lowest_empty_state_shares": {"Si": 0.0, "O": 0.29, "Hf": 0.03, "La": 0.02, "Nb": 0.66}, "threshold_shift_V": -0.846, "largest_force_left_eV_per_angstrom": 0.055, "dopants": {"La": {"effective_coordination_number": 5.39, "oxygen_bond_angstrom": 2.436, "share_of_its_oxygens_on_Si": 0.41, "share_of_its_oxygens_on_Hf": 0.41}, "Nb": {"effective_coordination_number": 4.71, "oxygen_bond_angstrom": 1.938, "share_of_its_oxygens_on_Si": 0.11, "share_of_its_oxygens_on_Hf": 0.56}}, "Si_O_Si_bridges": 45, "oxygens_on_one_Si": 6, "O_O_bonds": 0}, "structure_from_the_learned_potentials": {"cell_angstrom": [10.5, 10.5, 30.0], "elements": "Si Si O O Si O Si O Si Si O O O O O O Si O O Si O O Si O O O O O Si O O O O Si O O Si Si O O Si O Si Si O O Si Si O O O O O O Si O O O O O O O Si O O Si O Si Si O O Si O O O O O O Hf O Hf O O O Hf O O O O O O O Hf O O Hf O O O Hf O Hf Hf Hf Hf O Hf O Hf Hf O Hf O O O O O Hf O O Hf Hf O O Hf Hf O O O O O O O O O Hf Hf O O O Hf O Hf Hf O O O O La O O La O O La O O La O O La Nb O La O Nb", "tags": "0101000011100001110111100100111111100110000111000101011000111001111011102221111221112111112212221111212212212112212121122121211112111222112111121111111111111111111111", "positions_angstrom": [[4.026, 0.804, 6.192], [7.603, 3.705, 12.166], [7.85, 9.579, 5.346], [7.81, 6.428, 9.9], [6.425, 9.243, 6.104], [7.815, 1.216, 8.56], [9.622, 6.257, 6.022], [5.628, 2.714, 8.84], [5.03, 7.938, 10.926], [2.502, 1.519, 11.323], [1.834, 5.505, 11.646], [0.784, 2.546, 5.502], [5.471, 4.987, 5.553], [0.204, 5.222, 5.321], [9.85, 6.064, 7.64], [5.579, 7.723, 9.421], [6.871, 2.019, 9.689], [1.856, 9.714, 9.354], [6.724, 6.075, 7.614], [6.395, 6.351, 9.123], [0.423, 4.268, 9.857], [3.26, 3.995, 10.065], [1.781, 4.106, 10.791], [9.876, 7.841, 5.675], [8.093, 5.905, 5.512], [4.801, 9.445, 11.425], [2.8, 4.302, 5.441], [1.184, 4.244, 7.514], [7.743, 6.735, 11.477], [6.269, 0.97, 10.764], [1.513, 6.425, 9.182], [2.305, 1.674, 9.692], [8.774, 3.036, 13.092], [4.613, 3.993, 9.147], [5.549, 5.141, 9.788], [3.598, 0.368, 7.726], [8.024, 10.09, 8.47], [2.066, 6.814, 10.68], [6.174, 7.202, 11.896], [4.524, 2.376, 6.036], [1.084, 0.961, 5.805], [5.212, 10.276, 5.72], [9.383, 9.387, 5.916], [8.734, 9.475, 11.376], [1.016, 1.074, 18.135], [4.03, 1.535, 11.841], [1.238, 4.073, 5.902], [2.177, 0.593, 8.515], [4.113, 4.438, 7.693], [5.622, 0.444, 13.492], [6.049, 7.687, 5.706], [3.622, 7.158, 10.932], [2.629, 0.649, 5.324], [7.936, 9.442, 9.946], [9.436, 3.778, 14.45], [6.734, 9.429, 7.706], [9.28, 9.691, 7.521], [1.032, 0.646, 7.392], [7.657, 3.128, 10.616], [1.736, 2.86, 11.836], [1.246, 8.047, 11.288], [10.432, 10.447, 5.223], [4.257, 4.004, 6.136], [8.199, 10.337, 12.575], [7.979, 5.35, 12.268], [1.172, 9.58, 10.82], [10.152, 10.025, 10.832], [0.467, 5.274, 8.534], [5.285, 0.428, 11.926], [8.772, 7.892, 11.862], [1.919, 0.112, 11.827], [6.55, 6.152, 6.019], [5.46, 9.88, 23.965], [7.926, 8.46, 22.622], [2.91, 10.003, 24.078], [5.433, 8.375, 17.859], [7.227, 10.118, 16.841], [6.31, 1.74, 18.979], [2.559, 3.036, 18.614], [10.433, 10.031, 24.121], [9.762, 1.457, 23.768], [8.919, 1.571, 18.337], [0.118, 8.46, 22.105], [4.22, 4.782, 14.542], [9.528, 4.794, 23.635], [2.199, 9.524, 16.692], [1.276, 8.154, 14.376], [1.131, 6.737, 16.547], [2.408, 1.288, 15.059], [0.191, 4.833, 22.015], [3.021, 6.661, 24.006], [7.95, 4.609, 22.451], [7.625, 0.14, 18.759], [0.525, 3.12, 23.915], [8.394, 6.486, 24.096], [6.681, 10.065, 22.395], [9.829, 2.438, 15.374], [0.429, 8.47, 18.426], [5.451, 5.019, 21.964], [1.309, 6.431, 18.536], [5.489, 1.404, 22.159], [4.856, 8.369, 19.83], [4.165, 8.343, 23.516], [1.854, 3.116, 22.389], [10.271, 1.431, 19.942], [2.677, 8.37, 22.102], [1.566, 10.066, 22.472], [8.158, 8.502, 18.745], [4.216, 1.157, 23.769], [9.266, 4.836, 20.377], [3.674, 9.949, 20.137], [9.587, 8.136, 23.673], [0.334, 6.546, 23.977], [5.426, 8.163, 21.84], [2.755, 4.908, 22.162], [2.843, 5.131, 18.403], [5.742, 1.847, 24.777], [5.538, 4.453, 19.918], [1.421, 2.822, 20.232], [8.612, 3.066, 24.477], [6.891, 6.435, 22.579], [4.765, 1.196, 20.047], [8.0, 0.976, 23.047], [9.235, 2.882, 20.731], [4.284, 5.044, 23.67], [7.436, 8.028, 16.861], [8.977, 10.305, 20.353], [4.082, 3.08, 20.259], [5.186, 6.375, 19.621], [3.441, 3.121, 23.84], [0.249, 1.272, 22.129], [0.88, 6.855, 20.464], [3.922, 7.081, 15.891], [5.513, 6.873, 23.953], [2.695, 1.252, 22.248], [1.648, 6.57, 22.408], [4.584, 6.243, 17.591], [6.218, 10.037, 20.322], [5.973, 4.399, 24.457], [5.161, 4.248, 17.928], [2.144, 9.828, 18.722], [10.318, 10.43, 15.754], [9.716, 8.355, 20.124], [6.802, 2.914, 23.537], [6.536, 6.142, 16.814], [0.243, 4.623, 14.151], [7.44, 4.449, 19.528], [6.18, 3.628, 12.881], [4.434, 9.254, 15.753], [3.53, 1.238, 18.402], [10.243, 5.149, 18.7], [7.493, 3.476, 17.271], [8.218, 4.561, 15.193], [1.05, 10.138, 20.391], [7.998, 0.547, 14.73], [1.674, 3.195, 16.81], [6.487, 2.179, 15.646], [6.232, 5.899, 14.414], [8.571, 6.734, 20.919], [9.2, 7.975, 15.944], [2.056, 5.842, 14.571], [0.974, 1.513, 16.141], [3.082, 7.815, 18.793], [4.625, 2.571, 14.405], [6.37, 8.235, 15.082], [0.535, 8.547, 15.969]]}, "structure_after_r2SCAN": {"cell_angstrom": [10.5, 10.5, 30.0], "elements": "Si Si O O Si O Si O Si Si O O O O O O Si O O Si O O Si O O O O O Si O O O O Si O O Si Si O O Si O Si Si O O Si Si O O O O O O Si O O O O O O O Si O O Si O Si Si O O Si O O O O O O Hf O Hf O O O Hf O O O O O O O Hf O O Hf O O O Hf O Hf Hf Hf Hf O Hf O Hf Hf O Hf O O O O O Hf O O Hf Hf O O Hf Hf O O O O O O O O O Hf Hf O O O Hf O Hf Hf O O O O La O O La O O La O O La O O La Nb O La O Nb", "tags": "0101000011100001110111100100111111100110000111000101011000111001111011102221111221112111112212221111212212212112212121122121211112111222112111121111111111111111111111", "positions_angstrom": [[4.026, 0.804, 6.192], [7.53, 3.736, 12.055], [7.85, 9.579, 5.346], [7.805, 6.494, 9.85], [6.425, 9.243, 6.104], [7.815, 1.216, 8.56], [9.622, 6.257, 6.022], [5.628, 2.714, 8.84], [5.016, 7.983, 10.843], [2.459, 1.533, 11.3], [1.849, 5.527, 11.606], [0.784, 2.546, 5.502], [5.471, 4.987, 5.553], [0.204, 5.222, 5.321], [9.85, 6.064, 7.64], [5.53, 7.73, 9.335], [6.877, 2.029, 9.668], [1.875, 9.715, 9.35], [6.724, 6.075, 7.614], [6.378, 6.367, 9.11], [0.41, 4.284, 9.856], [3.256, 3.99, 10.053], [1.777, 4.119, 10.778], [9.876, 7.841, 5.675], [8.093, 5.905, 5.512], [4.761, 9.49, 11.315], [2.8, 4.302, 5.441], [1.184, 4.244, 7.514], [7.745, 6.78, 11.429], [6.287, 0.999, 10.761], [1.527, 6.424, 9.143], [2.241, 1.693, 9.672], [8.671, 3.045, 12.998], [4.618, 3.994, 9.15], [5.549, 5.152, 9.784], [3.598, 0.368, 7.726], [8.024, 10.09, 8.47], [2.074, 6.83, 10.636], [6.178, 7.28, 11.806], [4.524, 2.376, 6.036], [1.084, 0.961, 5.805], [5.212, 10.276, 5.72], [9.383, 9.387, 5.916], [8.73, 9.48, 11.355], [0.939, 1.27, 17.825], [4.006, 1.562, 11.734], [1.238, 4.073, 5.902], [2.177, 0.593, 8.515], [4.113, 4.438, 7.693], [5.504, 0.43, 13.444], [6.049, 7.687, 5.706], [3.622, 7.183, 10.907], [2.629, 0.649, 5.324], [7.93, 9.424, 9.928], [9.367, 3.9, 14.273], [6.734, 9.429, 7.706], [9.28, 9.691, 7.521], [1.032, 0.646, 7.392], [7.682, 3.17, 10.513], [1.709, 2.876, 11.821], [1.235, 8.045, 11.24], [10.432, 10.447, 5.223], [4.257, 4.004, 6.136], [8.135, 10.359, 12.502], [7.915, 5.37, 12.178], [1.164, 9.582, 10.804], [10.146, 10.038, 10.809], [0.467, 5.274, 8.534], [5.245, 0.454, 11.862], [8.8, 7.901, 11.843], [1.903, 0.119, 11.812], [6.55, 6.152, 6.019], [5.322, 10.066, 23.654], [7.788, 8.646, 22.311], [2.772, 10.189, 23.767], [5.324, 8.475, 17.573], [7.031, 10.214, 16.558], [6.227, 1.909, 18.701], [2.493, 3.224, 18.306], [10.295, 10.217, 23.81], [9.624, 1.643, 23.457], [8.821, 1.668, 17.974], [-0.01, 8.64, 21.802], [4.077, 4.842, 14.292], [9.391, 4.98, 23.324], [2.106, 9.714, 16.391], [1.196, 8.27, 14.086], [1.011, 6.901, 16.265], [2.368, 1.388, 14.726], [0.052, 5.009, 21.706], [2.883, 6.847, 23.694], [7.812, 4.794, 22.14], [7.504, 0.286, 18.461], [0.387, 3.306, 23.603], [8.257, 6.672, 23.785], [6.543, 10.251, 22.084], [9.792, 2.624, 15.254], [0.324, 8.656, 18.121], [5.319, 5.175, 21.669], [1.163, 6.606, 18.243], [5.352, 1.59, 21.848], [4.731, 8.53, 19.53], [4.027, 8.529, 23.205], [1.717, 3.302, 22.078], [10.155, 1.616, 19.616], [2.54, 8.556, 21.791], [1.428, 10.252, 22.16], [8.052, 8.655, 18.454], [4.079, 1.343, 23.458], [9.141, 5.036, 20.079], [3.557, 10.121, 19.837], [9.449, 8.322, 23.362], [0.197, 6.732, 23.666], [5.285, 8.344, 21.537], [2.617, 5.094, 21.85], [2.689, 5.317, 18.117], [5.604, 2.033, 24.465], [5.392, 4.62, 19.644], [1.297, 3.02, 19.894], [8.474, 3.252, 24.166], [6.753, 6.621, 22.267], [4.657, 1.361, 19.73], [7.862, 1.162, 22.736], [9.093, 3.065, 20.348], [4.146, 5.23, 23.359], [7.341, 8.134, 16.587], [8.853, 10.487, 20.048], [3.946, 3.228, 19.976], [5.002, 6.528, 19.37], [3.303, 3.307, 23.528], [0.101, 1.475, 21.808], [0.726, 7.026, 20.16], [3.853, 7.179, 15.575], [5.375, 7.059, 23.641], [2.557, 1.438, 21.936], [1.51, 6.756, 22.096], [4.447, 6.406, 17.322], [6.098, 10.191, 20.01], [5.835, 4.585, 24.145], [4.979, 4.391, 17.668], [2.037, 9.988, 18.43], [10.278, 10.609, 15.39], [9.592, 8.547, 19.823], [6.664, 3.1, 23.226], [6.433, 6.256, 16.598], [0.146, 4.714, 13.837], [7.293, 4.678, 19.27], [6.076, 3.632, 12.679], [4.418, 9.398, 15.412], [3.453, 1.41, 18.084], [10.076, 5.341, 18.372], [7.443, 3.659, 17.068], [8.166, 4.718, 14.993], [0.926, 10.324, 20.084], [7.986, 0.743, 14.595], [1.729, 3.343, 16.436], [6.419, 2.364, 15.462], [6.093, 5.95, 14.22], [8.442, 6.925, 20.636], [9.11, 8.202, 15.683], [1.958, 5.911, 14.374], [0.965, 1.64, 15.854], [2.954, 7.989, 18.496], [4.511, 2.651, 14.282], [6.307, 8.274, 14.803], [0.461, 8.715, 15.66]]}, "run_times": ["melt and quench of 2 cells with the learned potential PET-MAD, 64 runs (166 atoms): 2,450 to 6,468 s each on 4 vCPUs (AMD EPYC, Intel Xeon).", "r²SCAN relaxation, 128 runs (166 atoms): 124 to 1,191 s each on 16 vCPUs (AMD EPYC, Intel Xeon).", "HSE06 single point, 4 runs (166 atoms): 526 to 824 s each on 16 vCPUs (AMD EPYC, Intel Xeon)."]}